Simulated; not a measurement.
{"formula": "CdZnAsI", "space_group": "R3m", "property": "refractive index and optical absorption", "method": {"name": "r²SCAN+rVV10 by independent particles, moved to HSE06's gap, without excitons, local fields, phonons or spin–orbit coupling", "program": "dft", "known_error": "In our tests on 54 crystals with direct gaps over 1.2 eV, it missed the refractive index measured below the gap by 3% on average, while Abbe numbers were about a quarter too high, and absorption near the edge was often only half the measured."}, "notes": ["Local fields would lower the index and the absorption most for light polarised perpendicular to its layers. In our tests on four layered semiconductors, that index less the one within the layers was 0.2 to 0.6 too high, so a large birefringence may be half the real one, and a small one many times too small or of the wrong sign. If p, d or f levels of I form a band edge, spin–orbit coupling mixes them, which can shrink the spread between polarisations.", "The onsets share the error of HSE06's gap. In our tests on 150 semiconductors to which it gave 1 to 4 eV, HSE06 missed the measured gap by 0.3 eV on average, and was up to about 1 eV too narrow in ionic ones."], "caution": "Some of these results are doubtful; see the notes after them.", "values": {"refractive_index_at_long_wavelengths": 2.72, "electronic_permittivity": 7.38, "refractive_index_at_589_nm": 3.05, "refractive_index_at_589_nm_by_polarisation": {"across c": 3.12, "along c": 2.9}, "birefringence_at_long_wavelengths": 0.128, "birefringence_at_589_nm": 0.219, "abbe_number": null, "onset_of_direct_absorption_at_1_per_μm_eV": 1.12, "onset_above_band_gap_eV": 0.06, "onset_of_direct_absorption_at_10_per_μm_eV": 2.86, "direct_absorption_at_589_nm_per_μm": 4.7, "efficiency_of_an_ideal_solar_cell_0.5_μm_thick_by_direct_absorption_percent": 27.3}, "structure": {"cell": {"a": 4.199, "c": 22.648}, "sites": [["Cd", "3a", 0, 0, 0], ["Zn", "3a", 0, 0, 0.2205], ["As", "3a", 0, 0, 0.8878], ["I", "3a", 0, 0, 0.4074]], "relaxed_in": "r²SCAN+rVV10", "starting_structure": "a calculated one from the Alexandria database"}, "ground_state": {"method": "r²SCAN+rVV10", "program": "dft", "energy_above_hull_meV_per_atom": 49, "magnetic_order": "none"}, "notes_on_the_results": {"notes": ["Every transition is moved up by 0.40 eV, which makes the least direct gap 1.06 eV, as in HSE06. That is also its band gap.", "The transition across r²SCAN+rVV10's least direct gap, at Γ, is allowed: its Kane energy 2|p|²/m is 3.05 eV, as a mean over polarisations (4.6 across c and 0.00 along c). That is summed over the 2 transitions within about 0.03 eV of the lowest.", "Some polarisation reaches 1 per μm at 1.09 eV, and at 2.78 eV all of them do, a spread of 1.69 eV. By axis, it is first reached at 1.09 eV across c and 2.78 eV along c.", "Up to 8 eV, the mean ε₂, smoothed by 0.1 eV, has peaks of 13 at 4.7 eV, 8.3 at 6.2 eV and 5.9 at 7.6 eV.", "Light of 589 nm lies above the direct gap, so the index there is the real part of a complex one, which we haven't tested and which can change fast with the wavelength. The mean index rises by 0.0688 from 656 to 486 nm, for an Abbe number of 29.7, which doesn't count, since the crystal absorbs at or near those wavelengths.", "Sunlight (AM1.5G) offers 45.2 mA/cm² above the band gap of 1.06 eV, of which a film 500 nm thick on a mirror, with no reflection at its front, absorbs 38.9. With only the radiative loss of a perfect absorber with that gap, a film's efficiency would be 27.3%.", "Spin–orbit coupling, which is left out, narrows the least direct gap by 0.10 eV, and may move the onsets by as much.", "The remaining notes are on the crystal's structure and ground state.", "The crystal's relaxation moved far from the starting structure.", "The crystal's relaxation began in space group Cm with 4 atoms in the primitive cell, and ended within 0.03 Å of the higher symmetry of space group R3m.", "At its size, the gap in r²SCAN+rVV10 is typically 20 to 40% too narrow, by our tests, and can be under half the real one."]}, "run_times": {"this_property": ["HSE06 single point with band energies (4 atoms, 144 k-points, bands at 1 k-point): 22 s on 16 vCPUs (Intel Xeon).", "r²SCAN+rVV10 single point with independent-particle optics (4 atoms, 288 k-points, 54 bands, k·p interpolation between the k-points): 1.7 min on 4 vCPUs (Intel Xeon).", "r²SCAN+rVV10 single point with independent-particle optics (4 atoms, 288 k-points, 1 k-point for the optics, 8 empty bands): 37 s on 4 vCPUs (Intel Xeon).", "Together these used 15 vCPU-minutes."]}}